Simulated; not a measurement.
{"step": "N2O* → N2* + O*", "covered_by": "(Cp)*, 3 in the cell, or 1.9 a nm²", "abbreviations": {"Cp": "cyclopentadienyl, C5H5"}, "face": "Ir(111)", "about": "Part of a network of reactions for the thermal atomic layer deposition of Ir on itself. The slab was cut from the crystal at rev-vdW-DF2's lattice (a = 3.859 Å), and is 11.1 Å thick, with its lowest 67% of atoms held. In rev-vdW-DF2's tests of this slab with Cl, CO and an adatom, a finer k-mesh than the energies' moved an energy of adsorption by up to 0.02 eV (1.0%), a wider cell (where the site was the same) by 0.05 eV (2.3%), and more held layers by 0.06 eV (2.9%), where the percentages are of those energies' mean size.", "method": "Plane-wave PAW DFT in our DFT code. rev-vdW-DF2 made the structures and vibrations, from starts that learned potentials proposed, and r²SCAN+rVV10, optB88-vdW and RPBE are single points on those structures. optB88-vdW is close kin to rev-vdW-DF2, so their agreement shows little. RPBE has no dispersion, so it binds large fragments too weakly, to the slab and to each other. A star marks what is adsorbed. Energies are electronic, with no zero-point energy unless they say so. PET-MAD ran with D3 dispersion. The slab is Ir150, with its lowest 100 atoms held, in a cell of 1.61 nm² by 27.5 Å, with a dipole correction. Its k-mesh is 2×2 shifted for structures and 3×3 shifted for energies, which are extrapolated from a Gaussian smearing of 0.2 eV. Each energy had a search for lower electronic states. rev-vdW-DF2's also tested for a magnet, and the other methods have spin only where it found one. In a bond or a structure the slab's atoms are marked (s) and the layer's (l), and z is from the slab's highest atom under the layer alone. Atoms count as bonded within 1.22 times the sum of their covalent radii plus 0.1 Å, and hollows of different stacking aren't told apart. Wavenumbers are with the slab held still, so by the reduced mass the stretch of a bond to one of its atoms is too low, by up to about half where that atom is much the lighter. The layer is held still too, so the stretch of a heavy atom's bond to one of its light atoms can be several times too low. The layer's copies are spectators, and whatever the equation names is added to them. Every structure has that same count, which stay whole on the slab but are arranged anew, and its energy is taken against the layer alone, as its own search arranged it, which needn't be the lowest way. What is added can squeeze the spectators into the rest of a small cell, which can cost more than on a wide face at this coverage. Only a metal atom that is added, bare or in a complex, may bond to spectators, and not if one of its ligands is their like. Any other bond to one counts as another species, and so as another step. Whether such a layer would form, or last at a process's temperature, isn't tested here. Each reactant and product is at its lowest found, in a cell of its own with the whole layer. But N2O* was sought by landing the free molecule, so a lower form may lie behind a barrier. A path may pass through such a form, and the values still count from the given one.", "the_layer_alone_in_rev-vdW-DF2": {"copies_by_their_bonds": {"C to 1 Ir (×5)": 3}}, "search": "The learned potential PET-MAD began 18 scans and 40 guesses with the bonds half made, tried tops in 64 further arrangements of the spectators, and refined the lowest. DFT tried 3 of its lowest paths, and a lower one may exist. Moves between sites, of the spectators too, are taken to be faster than the step.", "known_errors": ["Against 15 barriers of small molecules on Ru, Rh, Ir and NiAl, derived from measurements (three are those of functionals that match molecular beams, one of them RPBE), the mean absolute error was 0.41 eV (46% of the mean size) in rev-vdW-DF2, 0.50 (55%) in r²SCAN+rVV10, 0.35 (39%) in optB88-vdW and 0.16 (18%) in RPBE. On average rev-vdW-DF2 put the 7 from the gas 0.56 eV (77%) too low, the 5 splittings on the surface 0.29 eV (31%) too low and the 3 recombinations 0.28 eV (22%) too high. In rev-vdW-DF2, 29 differences between them of over 0.2 eV (0.87 on average) were 58% off, and 86% had the right sign. So rev-vdW-DF2 missed our pass mark (0.2 eV and 25%, with differences under 50% off and 85% right in sign). RPBE met it. Trends between faces are barely tested. No measured case had a halogen, a precursor or a large ligand, or was on Mo or a silicide.", "That check is of clean faces. Among spectators only two values were checked, water's binding among O on Ru and CO's barrier to burning among O on Rh (with 0.44 of a layer, against the measured 0.5), and the mean absolute error was 0.18 eV (20% of the mean size) in rev-vdW-DF2, 0.33 (37%) in r²SCAN+rVV10, 0.18 (21%) in optB88-vdW and 0.27 (30%) in RPBE. These are too few for a pass.", "A lower arrangement may exist. A fragment that is no step's reactant has seldom had such a start.", "Of 161 random states and tops on covered faces, a search twice as long from another seed found one lower by over 0.1 eV for 29 (18%), by 1.12 eV at most, and only a higher one for 25. It found one for 1 of the 2 that had none.", "In 14 random cases with no spin in the narrower cells, VASP's r²SCAN+rVV10 gave the saddles' heights over their two ends within 0.008 eV of this program's on average (1.0% of their mean size), and 0.04 eV at worst."], "outcome": "The top is a saddle that was converged on DFT's forces, with a negative curvature along its mode. DFT relaxations from its two sides gave the structures before and after it. Those could stop at 0.05 eV/Å, so either may be a shelf and no true minimum.", "top_above_the_reactants_eV": {"covered": {"rev-vdW-DF2": 0.12, "r²SCAN+rVV10": 0.15, "optB88-vdW": 0.09, "RPBE": 0.01, "range": "0.14 eV, of values near zero (0.06 eV without RPBE)"}, "clean": {"rev-vdW-DF2": 0.03, "r²SCAN+rVV10": 0.05, "optB88-vdW": 0.02, "RPBE": 0.04}}, "top_above_the_free_molecule_eV": {"covered": {"rev-vdW-DF2": -0.72, "r²SCAN+rVV10": -0.89, "optB88-vdW": -0.8, "RPBE": 0.12, "range": "1.01 eV, 160% of their mean size (0.17 eV without RPBE)", "signs": "differ, but only by RPBE's"}, "clean": {"rev-vdW-DF2": -0.53, "r²SCAN+rVV10": -0.7, "optB88-vdW": -0.57, "RPBE": 0.29}}, "top_above_the_products_eV": {"covered": {"rev-vdW-DF2": 2.15, "r²SCAN+rVV10": 2.37, "optB88-vdW": 2.14, "RPBE": 1.92, "range": "0.45 eV, 21% of their mean size (0.23 eV without RPBE)"}, "clean": {"rev-vdW-DF2": 2.36, "r²SCAN+rVV10": 2.55, "optB88-vdW": 2.38, "RPBE": 2.38}}, "reaction_energy_eV": {"covered": {"rev-vdW-DF2": -2.03, "r²SCAN+rVV10": -2.22, "optB88-vdW": -2.05, "RPBE": -1.91, "range": "0.31 eV, 15% of their mean size (0.19 eV without RPBE)", "signs": "agree"}, "clean": {"rev-vdW-DF2": -2.32, "r²SCAN+rVV10": -2.5, "optB88-vdW": -2.36, "RPBE": -2.34}}, "rise_of_the_top_from_the_clean_face_eV": {"rev-vdW-DF2": -0.19, "r²SCAN+rVV10": -0.19, "optB88-vdW": -0.23, "RPBE": -0.18, "range": "0.05 eV, 25% of their mean size (0.04 eV without RPBE)", "signs": "agree"}, "entrance": "PET-MAD pressed the molecule through the layer onto the slab and lifted it off in several ways, and DFT relaxed only the highest point of the lowest one or two, with the height of its centre held and springs that keep its bonds from stretching far, which can raise it. A point whose layer then moved by over 0.8 Å is passed over, so the easiest way in may be lower. It lay 2.1 Å from the slab, and at -0.45 eV against the free molecule in rev-vdW-DF2. So no clear barrier over the gas was seen, but the potential may hide one further in. In rev-vdW-DF2 it takes 0.7 eV/Å to hold it there, so it's on a steep slope, and the top lies elsewhere. The layer moved by up to 0.3 Å in that relaxation, so a point further in may lie higher.", "rates": {"about": "By transition-state theory, at kT/h over the highest in free energy of the top and the two sides, with no tunnelling, diffusion or count of equivalent paths. Where two fragments meet, a constant is per site, and is to be multiplied by both coverages. The adsorbate's atoms vibrate harmonically on a rigid slab, with imaginary modes and those under 50 cm⁻¹ raised to that, which understates the entropy of what is loosely bound. They leave out the layer's own vibrations and the entropy of its arrangements.", "°C": [200, 300, 400], "forward": {"rev-vdW-DF2_zero_point_change_to_the_top_eV": -0.03, "rev-vdW-DF2_prefactor_over_the_top_at_300_°C_per_s": "8.6e+12", "log10_rate_constant_per_s": {"rev-vdW-DF2": [11.9, 12.1, 12.3], "r²SCAN+rVV10": [11.6, 11.9, 12.1], "optB88-vdW": [12.2, 12.4, 12.5], "RPBE": [13.0, 13.1, 13.1], "range": [1.4, 1.2, 1.0], "range_without_RPBE": [0.6, 0.5, 0.4]}}, "backward": {"rev-vdW-DF2_zero_point_change_to_the_top_eV": -0.05, "rev-vdW-DF2_prefactor_over_the_top_at_300_°C_per_s": "7.2e+12", "log10_rate_constant_per_s": {"rev-vdW-DF2": [-9.6, -5.6, -2.9], "r²SCAN+rVV10": [-11.9, -7.5, -4.5], "optB88-vdW": [-9.5, -5.6, -2.8], "RPBE": [-7.3, -3.7, -1.1], "range": [4.6, 3.8, 3.4], "range_without_RPBE": [2.4, 1.9, 1.7]}}, "from_the_gas": {"about": "Of an ideal gas that is trapped at every collision, and then either leaves or takes this step, on 15 sites a nm². It assumes a free way to where the path begins, which may be a ready hole in the layer, so the real chance may be orders of magnitude lower.", "collisions_per_site_and_s_at_10_Pa": [12000.0, 11000.0, 10000.0], "log10_chance_per_collision_if_the_way_in_is_free": {"rev-vdW-DF2": [0.0, 0.0, 0.0], "r²SCAN+rVV10": [0.0, 0.0, 0.0], "optB88-vdW": [0.0, 0.0, 0.0], "RPBE": [-4.7, -4.4, -4.1], "range": [4.7, 4.4, 4.1], "range_without_RPBE": [0.0, 0.0, 0.0]}}}, "in_rev-vdW-DF2": {"apart": {"N2O*": "N to 1 Ir; O to 1 Ir", "N2*": "N to 1 Ir", "O*": "O to 3 Ir"}, "along_the_path": {"before": {"eV_against_the_top_on_the_structures_mesh": -0.03, "parting_N2–O3_Å": 1.38, "bonded": "N to 1 Ir; O to 1 Ir"}, "top": {"eV_against_the_top_on_the_structures_mesh": 0.0, "parting_N2–O3_Å": 1.53, "bonded": "N to 1 Ir; O to 1 Ir"}, "after": {"eV_against_the_top_on_the_structures_mesh": -1.07, "parting_N2–O3_Å": 3.17, "bonded": "N to 1 Ir; O to 1 Ir"}}, "at_the_top": {"bonds_to_the_slab_Å": {"N1–Ir(s)": [2.0], "O3–Ir(s)": [1.98]}, "own_bonds_Å": {"N1–N2": 1.19, "N2–O3": 1.53}, "bader_charge_e": -0.86, "bader_charges_e": {"N1": -0.33, "N2": 0.06, "O3": -0.6}, "work_function_eV": {"the_layer_alone": 4.04, "with_it": 4.35}, "wavenumbers_cm-1": "418i 109 152 181 377 390 469 649 1615", "to_the_nearest_spectators_Å": ["O3–H(l) 2.44", "N1–H(l) 2.58", "O3–H(l) 3.46"], "structure_Å": "N1 0.00 0.00 1.89; N2 -0.47 -0.86 2.57; O3 -1.11 -2.07 1.87; Ir(s) 0.13 0.25 -0.09; Ir(s) -1.22 -2.11 -0.10; H(l) -3.16 -0.83 2.35; H(l) 2.17 1.32 2.36; H(l) 1.39 -4.40 2.39"}}, "notes": ["Some of the clean face's values are from a cell of another width.", "In RPBE the reactant lies above the free molecule at this structure, so barriers and rates from that state mean little there."], "run_times": ["a search for a fragment's layers with the learned potential PET-MAD (230 atoms): 4,885 s on 16 vCPUs (AMD EPYC).", "anneals by molecular dynamics, and relaxations with a learned potential, and not DFT (180 atoms): 146 s on one shared H100.", "relaxations with a learned potential, and not DFT (180 atoms): 1 s on one shared H100.", "rev-vdW-DF2 relaxation of a slab in our DFT code, 5 runs (180 atoms): 212 to 403 s each on 16 vCPUs (AMD EPYC, Intel Xeon).", "a run of our DFT code that needed more memory, 3 runs (180 to 183 atoms): 254 to 474 s each on 16 vCPUs (AMD EPYC, Intel Xeon).", "rev-vdW-DF2 single point on a slab in our DFT code, with a search for lower electronic states, 3 runs (180 to 183 atoms): 884 to 989 s each on 32 vCPUs (AMD EPYC, Intel Xeon).", "a search for a fragment's poses with the learned potential PET-MAD (153 atoms): 1,184 s on 16 vCPUs (AMD EPYC).", "a search for a step's saddles with the learned potential PET-MAD, 2 runs (153 to 183 atoms): 1,246 to 2,428 s each on 16 vCPUs (AMD EPYC, Intel Xeon).", "a search for a fragment's poses among spectators with the learned potential PET-MAD (183 atoms): 1,686 s on 16 vCPUs (AMD EPYC).", "rev-vdW-DF2 search for a saddle and its ends in our DFT code, with the learned potential PET-MAD choosing the steps (183 atoms): 6,271 s on 16 vCPUs (Intel Xeon).", "r²SCAN+rVV10 single point on a slab in our DFT code, with a search for lower electronic states, 2 runs (180 to 183 atoms): 735 to 1,218 s each on 16 vCPUs (AMD EPYC, Intel Xeon).", "optB88-vdW single point on a slab in our DFT code, with a search for lower electronic states, 2 runs (180 to 183 atoms): 444 to 780 s each on 16 vCPUs (Intel Xeon).", "RPBE single point on a slab in our DFT code, with a search for lower electronic states, 2 runs (180 to 183 atoms): 252 to 559 s each on 16 vCPUs (Intel Xeon).", "rev-vdW-DF2 single point on a slab in our DFT code, with a search for lower electronic states (180 atoms): 213 s on 16 vCPUs (Intel Xeon).", "rev-vdW-DF2 force constants of an adsorbate by finite differences in our DFT code (183 atoms): 1,108 s on 16 vCPUs (AMD EPYC)."]}